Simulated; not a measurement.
{"formula": "PuPoO4", "space_group": "I4_1/amd", "property": "Bader charges", "method": {"name": "r²SCAN+U (U = 1 eV on Pu), with Bader's analysis of the density", "program": "our DFT code", "known_error": "In our tests on over 100 crystals, our DFT code's and VASP's mean charges of an element differed by 0.01 e in the median, and by about 0.3 e at most, in perchlorates, where our DFT code's match a calculation with all the electrons."}, "notes": ["A Bader charge is not an oxidation state: in a salt it's usually smaller, and in an alloy it also counts how the atoms share the space.", "Our own script averages the atoms' charges, and gives any maximum of the density on a bond between two like atoms of a non-metal or metalloid to those atoms.", "The values leave out spin–orbit coupling.", "The remaining notes are on the crystal's structure and ground state.", "Nearly all the compounds of Po from which the hull is built are copies of like elements' compounds, so a missing competing phase is likelier than usual.", "r²SCAN+U can choose the wrong magnetic order, or give one to a crystal that really has none."], "caution": "The crystal's structure or ground state is in some doubt; see the notes after the results.", "structure": {"origin_choice": 2, "cell": {"a": 5.429, "c": 10.848}, "sites": [["Pu", "4a", 0, 0.75, 0.125], ["Po", "4b", 0, 0.25, 0.375], ["O", "16f", 0.2494, 0, 0]], "relaxed_in": "r²SCAN+U (U = 1 eV on Pu)", "starting_structure": "a calculated one, made by putting other elements into a structure from the Materials Project or the Crystallography Open Database, with its cell estimated from like compounds, by learned potentials and a fit to DFT's volumes"}, "values": {"mean_charges_e": {"Pu": 2.52, "Po": 2.49, "O": -1.25}, "mean_basin_volumes_Å3": {"Pu": 15.4, "Po": 14.8, "O": 12.4}}, "ground_state": {"method": "r²SCAN+U", "program": "our DFT code", "energy_above_hull_meV_per_atom": 39, "magnetic_order": "ferromagnetic"}, "notes_on_the_results": {"notes": ["The remaining notes are on the crystal's structure and ground state.", "The ground state's moments on plutonium are the spins alone, without the orbital moments that spin–orbit coupling brings. The real moments on plutonium, and their order, may be quite different, or they may vanish.", "An order of the f orbitals shifts atoms by up to 0.04 Å, which is averaged out in the structure that is given."]}, "run_times": {"this_property": ["Our DFT code, r²SCAN+U single point with Bader charges (12 atoms, 384 k-points, spin-polarised): 41 s on 16 vCPUs (AMD EPYC)."]}}